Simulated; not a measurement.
{"formula": "NaBa3Nd3Si6O20", "space_group": "Ama2", "property": "electric field gradients and quadrupole couplings", "method": {"name": "r²SCAN", "program": "our DFT code", "known_error": "In our tests on 74 crystals, 83 quadrupole couplings of various elements lay typically 10% from the measured ones, and within 25% four times in five, though small ones can be far off."}, "notes": ["The gradients are for atoms at rest. Vzz is the tensor's principal value of largest size. A coupling is the size of eQVzz/h, for the isotope's tabulated quadrupole moment Q (Stone, IAEA, INDC(NDS)-0833, 2021). A site's number counts its element's sites in the structure's order.", "Any hyperfine field from the 4f moments of Nd is left out.", "The remaining notes are on the crystal's structure and ground state.", "Nd is calculated as trivalent, with its 4f electrons held in the core, so their moment and levels are left out. Its PAW file is pslibrary's, regenerated with an added f projector that was set by agreement with VASP.", "The gap in r²SCAN is usually too narrow, but the 4f levels that are left out, above all Pr's and Tb's, can really lie inside a wide gap, and make the real one narrower still."], "caution": "Some of these results are doubtful; see the notes after them.", "structure": {"cell": {"a": 14.87, "b": 24.252, "c": 5.594}, "sites": [["Na", "4b", 0.25, 0.1119, -0.0028], ["Ba", "4b", 0.25, 0.4162, 0.0746], ["Ba", "8c", 0.1135, 0.2564, 0.0749], ["Nd", "4a", 0, 0, 0.6525], ["Nd", "8c", 0.0317, 0.3887, 0.6454], ["Si", "4b", 0.25, 0.1885, 0.5482], ["Si", "4b", 0.25, 0.3176, 0.6085], ["Si", "8c", 0.0577, 0.1527, 0.6077], ["Si", "8c", 0.1417, 0.4991, 0.5851], ["O", "4b", 0.25, 0.0156, 0.0885], ["O", "4b", 0.25, 0.1895, 0.2647], ["O", "4b", 0.25, 0.2497, 0.6779], ["O", "4b", 0.25, 0.3224, 0.322], ["O", "8c", 0.0044, 0.1751, 0.8404], ["O", "8c", 0.0305, 0.091, 0.5269], ["O", "8c", 0.0334, 0.1904, 0.3771], ["O", "8c", 0.0851, 0.0523, -0.0013], ["O", "8c", 0.1112, 0.4733, 0.8398], ["O", "8c", 0.1214, 0.4511, 0.386], ["O", "8c", 0.163, 0.3421, 0.7488], ["O", "8c", 0.1657, 0.1564, 0.6758]], "relaxed_in": "r²SCAN", "starting_structure": "a calculated one from the Materials Project"}, "values": {"sites": {"Na": {"Vzz_1e21_V_per_m2": -0.78, "asymmetry": 0.75, "Vzz_axis": "along b (towards a neighbouring O)", "isotope": "23Na", "quadrupole_coupling_size_MHz": 1.96, "highest_NQR_line_MHz": 1.07}, "Ba1": {"Vzz_1e21_V_per_m2": 2.42, "asymmetry": 0.22, "isotope": "137Ba", "quadrupole_coupling_size_MHz": 13.8, "highest_NQR_line_MHz": 6.96}, "Ba2": {"Vzz_1e21_V_per_m2": 10.8, "asymmetry": 0.52, "isotope": "137Ba", "quadrupole_coupling_size_MHz": 61.8, "highest_NQR_line_MHz": 32.3}, "Nd1": {"Vzz_1e21_V_per_m2": null}, "Nd2": {"Vzz_1e21_V_per_m2": null}, "Si1": {"Vzz_1e21_V_per_m2": -3.62, "asymmetry": 0.12}, "Si2": {"Vzz_1e21_V_per_m2": 4.05, "asymmetry": 0.77}, "Si3": {"Vzz_1e21_V_per_m2": 2.02, "asymmetry": 0.86}, "Si4": {"Vzz_1e21_V_per_m2": -2.29, "asymmetry": 0.87}, "O1": {"Vzz_1e21_V_per_m2": 8.52, "asymmetry": 0.21, "isotope": "17O", "quadrupole_coupling_size_MHz": 5.27, "highest_NQR_line_MHz": 1.57}, "O2": {"Vzz_1e21_V_per_m2": 4.54, "asymmetry": 0.08, "isotope": "17O", "quadrupole_coupling_size_MHz": 2.81, "highest_NQR_line_MHz": 0.842}, "O3": {"Vzz_1e21_V_per_m2": 7.31, "asymmetry": 0.28, "isotope": "17O", "quadrupole_coupling_size_MHz": 4.52, "highest_NQR_line_MHz": 1.34}, "O4": {"Vzz_1e21_V_per_m2": 4.25, "asymmetry": 0.21, "isotope": "17O", "quadrupole_coupling_size_MHz": 2.63, "highest_NQR_line_MHz": 0.783}, "O5": {"Vzz_1e21_V_per_m2": 3.49, "asymmetry": 0.17, "isotope": "17O", "quadrupole_coupling_size_MHz": 2.16, "highest_NQR_line_MHz": 0.644}, "O6": {"Vzz_1e21_V_per_m2": 3.93, "asymmetry": 0.11, "isotope": "17O", "quadrupole_coupling_size_MHz": 2.44, "highest_NQR_line_MHz": 0.729}, "O7": {"Vzz_1e21_V_per_m2": 3.25, "asymmetry": 0.16, "isotope": "17O", "quadrupole_coupling_size_MHz": 2.01, "highest_NQR_line_MHz": 0.6}, "O8": {"Vzz_1e21_V_per_m2": 3.58, "asymmetry": 0.68, "isotope": "17O", "quadrupole_coupling_size_MHz": 2.21, "highest_NQR_line_MHz": 0.618}, "O9": {"Vzz_1e21_V_per_m2": 3.53, "asymmetry": 0.05, "isotope": "17O", "quadrupole_coupling_size_MHz": 2.19, "highest_NQR_line_MHz": 0.656}, "O10": {"Vzz_1e21_V_per_m2": 3.48, "asymmetry": 0.13, "isotope": "17O", "quadrupole_coupling_size_MHz": 2.16, "highest_NQR_line_MHz": 0.644}, "O11": {"Vzz_1e21_V_per_m2": 4.23, "asymmetry": 0.22, "isotope": "17O", "quadrupole_coupling_size_MHz": 2.62, "highest_NQR_line_MHz": 0.779}, "O12": {"Vzz_1e21_V_per_m2": 6.97, "asymmetry": 0.51, "isotope": "17O", "quadrupole_coupling_size_MHz": 4.31, "highest_NQR_line_MHz": 1.24}}}, "ground_state": {"method": "r²SCAN", "program": "our DFT code", "energy_above_hull_meV_per_atom": 1, "magnetic_order_without_4f_moments": "none"}, "notes_on_the_results": {"notes": ["In 10²¹ V/m², Vzz comes out as −16.4 (asymmetry 0.19) at Nd1 and −7.79 (asymmetry 0.85) at Nd2. That isn't given as a value, since the 4f electrons are frozen as a round shell, which leaves out their own gradient.", "Where the asymmetry is near 1, Vzz's sign and axis say little."]}, "run_times": {"this_property": ["Our DFT code, r²SCAN single point with electric field gradients (66 atoms, 40 k-points): 70 s on 16 vCPUs (AMD EPYC)."]}}